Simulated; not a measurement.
{"fragment": "Ru(tmm)(CO)3", "formula": "RuC7H6O3", "covered_by": "tmm*, 5 in the cell, or 3.1 a nm²", "abbreviations": {"tmm": "trimethylenemethane, C4H6"}, "face": "Ru(0001)", "about": "Part of a network of reactions for the thermal atomic layer deposition of Ru on itself. The slab was cut from the crystal at rev-vdW-DF2's lattice (a = 2.711, c = 4.276 Å), and is 6.4 Å thick, with its lowest 50% of atoms held. In rev-vdW-DF2's tests of this slab with Cl, CO and an adatom, a finer k-mesh than the energies' moved an energy of adsorption by up to 0.01 eV (0.5%), a wider cell (where the site was the same) by 0.01 eV (0.6%), and more held layers by 0.07 eV (3.3%), where the percentages are of those energies' mean size.", "method": "Plane-wave PAW DFT in our DFT code. rev-vdW-DF2 made the structures and vibrations, from starts that learned potentials proposed, and r²SCAN+rVV10, optB88-vdW and RPBE are single points on those structures. optB88-vdW is close kin to rev-vdW-DF2, so their agreement shows little. RPBE has no dispersion, so it binds large fragments too weakly, to the slab and to each other. A star marks what is adsorbed. Energies are electronic, with no zero-point energy unless they say so. PET-MAD ran with D3 dispersion. The slab is Ru100, with its lowest 50 atoms held, in a cell of 1.59 nm² by 27.5 Å, with a dipole correction. Its k-mesh is 2×2 shifted for structures and 3×3 shifted for energies, which are extrapolated from a Gaussian smearing of 0.2 eV. Each energy had a search for lower electronic states. rev-vdW-DF2's also tested for a magnet, and the other methods have spin only where it found one. In a bond or a structure the slab's atoms are marked (s) and the layer's (l), and z is from the slab's highest atom under the layer alone. Atoms count as bonded within 1.22 times the sum of their covalent radii plus 0.1 Å, and hollows of different stacking aren't told apart. Wavenumbers are with the slab held still, so by the reduced mass the stretch of a bond to one of its atoms is too low, by up to about half where that atom is much the lighter. The layer is held still too, so the stretch of a heavy atom's bond to one of its light atoms can be several times too low. The layer's copies are spectators, and whatever the equation names is added to them. Every structure has that same count, which stay whole on the slab but are arranged anew, and its energy is taken against the layer alone, as its own search arranged it, which needn't be the lowest way. What is added can squeeze the spectators into the rest of a small cell, which can cost more than on a wide face at this coverage. Only a metal atom that is added, bare or in a complex, may bond to spectators, and not if one of its ligands is their like. Any other bond to one counts as another species, and so as another step. Whether such a layer would form, or last at a process's temperature, isn't tested here.", "the_layer_alone_in_rev-vdW-DF2": {"copies_by_their_bonds": {"C to 1 Ru (×4)": 3, "C to 1 Ru (×3)": 2}}, "known_errors": ["Against 9 binding energies of H, O and small molecules on Ru, Rh and Ir, derived from measurements, the mean absolute error was 0.33 eV (29% of the mean size) in rev-vdW-DF2, 0.49 (43%) in r²SCAN+rVV10, 0.33 (29%) in optB88-vdW and 0.29 (25%) in RPBE. In rev-vdW-DF2, all of them were too strong. RPBE's error is mostly that of NH₃ and two alkanes, which it binds too weakly or not at all. In rev-vdW-DF2, 7 differences between them of over 0.2 eV (0.61 on average) were 25% off, and 100% had the right sign. So rev-vdW-DF2 missed our pass mark (0.2 eV and 25%, with differences under 50% off and 85% right in sign). Trends between faces are barely tested. No measured case had a halogen, a precursor or a large ligand, or was on Mo or a compound.", "In all 26 whole reactions that were checked against tabulated enthalpies (of metal halides, carbonyls and RuO₄), all four methods put the way from the gaseous precursor to the film too far uphill, by a mean 1.6 to 1.9 eV a molecule (47% to 57% of the mean size). Their spread doesn't show this error, and how it's shared among the steps is unknown.", "That check is of clean faces. Among spectators only two values were checked, water's binding among O on Ru and CO's barrier to burning among O on Rh (with 0.44 of a layer, against the measured 0.5), and the mean absolute error was 0.18 eV (20% of the mean size) in rev-vdW-DF2, 0.33 (37%) in r²SCAN+rVV10, 0.18 (21%) in optB88-vdW and 0.27 (30%) in RPBE. These are too few for a pass.", "A lower arrangement may exist. A fragment that is no step's reactant has seldom had such a start.", "Of 161 random states and tops on covered faces, a search twice as long from another seed found one lower by over 0.1 eV for 29 (18%), by 1.12 eV at most, and only a higher one for 25. It found one for 1 of the 2 that had none.", "In 14 random cases with no spin in the narrower cells, VASP's r²SCAN+rVV10 gave the saddles' heights over their two ends within 0.008 eV of this program's on average (1.0% of their mean size), and 0.04 eV at worst."], "search": "The learned potential PET-MAD relaxed 56 starts, and then 48 changes to the lowest. The starts brought the free molecule down onto the layer or into a hole in it, or took its poses from the clean face, so a lower form may lie behind a barrier. Some were set aside, as two spectators came within bonding distance (4 starts); it bonded to a spectator (3 starts); a spectator broke up (1 start). Another learned potential relaxed the lowest again. DFT relaxed 4 of the proposed structures.", "reaction": "Ru(tmm)(CO)3(g) → Ru(tmm)(CO)3*", "its_energy_eV": {"covered": {"rev-vdW-DF2": -0.47, "r²SCAN+rVV10": -0.57, "optB88-vdW": -0.66, "RPBE": 0.37, "range": "1.03 eV, 199% of their mean size (0.19 eV without RPBE)", "signs": "differ, but only by RPBE's"}, "clean": {"rev-vdW-DF2": -3.4, "r²SCAN+rVV10": -4.0, "optB88-vdW": -3.22, "RPBE": -1.07}}, "rise_from_the_clean_face_eV": {"rev-vdW-DF2": 2.93, "r²SCAN+rVV10": 3.42, "optB88-vdW": 2.56, "RPBE": 1.44, "range": "1.98 eV, 77% of their mean size (0.86 eV without RPBE)", "signs": "agree"}, "entrance": "PET-MAD pressed the molecule through the layer onto the slab and lifted it off in several ways, and DFT relaxed only the highest point of the lowest one or two, with the height of its centre held and springs that keep its bonds from stretching far, which can raise it. A point whose layer then moved by over 0.8 Å is passed over, so the easiest way in may be lower. It lay 6.4 Å from the slab, and at 2.28 eV against the free molecule in rev-vdW-DF2. It was still 1.6 Å above the layer there, so that energy probably comes from bending the molecule or rearranging the layer, which weren't told apart. It may be a real cost of getting ready to bind, or may be the search's.", "in_rev-vdW-DF2": {"bonded": "it lies clear of the slab", "bonded_on_the_clean_face": "Ru to 3 Ru; C to 3 Ru; H to 1 Ru; C to 1 Ru (×2)", "bonds_to_the_slab_Å": "none, and the nearest contact is 3.50 Å", "own_bonds_Å": {"Ru1–C2": 2.26, "Ru1–C5": 2.09, "C2–C5": 1.43, "Ru1–C6": 2.24, "C5–C6": 1.44, "Ru1–C9": 2.26, "C5–C9": 1.43, "Ru1–C12": 1.92, "C12–O13": 1.15, "Ru1–C14": 1.92, "C14–O15": 1.15, "Ru1–C16": 1.92, "C16–O17": 1.15}, "bader_charge_e": -0.02, "bader_charges_e": {"Ru1": 0.85, "C2": -0.15, "C5": -0.06, "C6": -0.15, "C9": -0.15, "C12": 0.94, "O13": -1.12, "C14": 0.94, "O15": -1.11, "C16": 0.93, "O17": -1.12}, "work_function_eV": {"the_layer_alone": 4.09, "with_it": 4.2}, "wavenumbers_cm-1": "16 19 28 32 42 53 79 80 85 102 103 121 333 347 388 419 424 426 456 458 461 469 469 533 535 547 744 770 796 803 876 880 905 941 968 1014 1017 1329 1336 1442 1454 1461 1974 1988 2048 3040 3044 3046 3129 3133 3134", "to_the_nearest_spectators_Å": ["H8–H(l) 2.19", "H7–H(l) 2.21", "H8–H(l) 2.30"], "structure_Å": "Ru1 0.00 0.00 6.02; C2 0.02 2.26 6.11; H3 -0.28 2.66 7.07; H4 0.91 2.70 5.65; C5 -0.97 1.68 5.25; C6 -0.45 1.03 4.08; H7 -1.13 0.48 3.43; H8 0.43 1.45 3.60; C9 -2.03 0.98 5.92; H10 -2.76 0.43 5.31; H11 -2.39 1.35 6.88; C12 1.87 -0.25 5.67; O13 2.99 -0.37 5.42; C14 0.05 -0.31 7.91; O15 0.06 -0.45 9.06; C16 -0.55 -1.77 5.52; O17 -0.90 -2.83 5.21; H(l) 1.72 2.83 2.48; H(l) -2.96 1.36 2.56; H(l) 1.14 -0.38 2.40"}, "notes": ["Ru(tmm)(CO)3* is bound differently on the clean face (Ru to 3 Ru; C to 3 Ru; H to 1 Ru; C to 1 Ru (×2)), so the two faces' values are of unlike states."], "doubts": ["Some of these results are doubtful; see the notes after them."], "notes_on_the_results": {"doubts": ["In rev-vdW-DF2 1 of 5 starts of Ru(tmm)(CO)3* on the clean face didn't stay as they were. The lowest of those became Ru(tmm)(CO)2* + CO*, 0.20 eV below the given state, which may be short-lived."]}, "run_times": ["a search for a fragment's layers with the learned potential PET-MAD (180 atoms): 4,801 s on 16 vCPUs (Intel Xeon).", "anneals by molecular dynamics, and relaxations with a learned potential, and not DFT (150 atoms): 109 s on one shared H100.", "relaxations with a learned potential, and not DFT, 2 runs (150 to 167 atoms): 3 s each on one shared H100.", "rev-vdW-DF2 relaxation of a slab in our DFT code, 8 runs (150 to 167 atoms): 424 to 1,338 s each on 16 vCPUs (AMD EPYC, Intel Xeon).", "rev-vdW-DF2 single point on a slab in our DFT code, with a search for lower electronic states, 4 runs (150 atoms): 98 to 1,345 s each on 16 vCPUs (AMD EPYC, Intel Xeon).", "a search for a fragment's poses with the learned potential PET-MAD (117 atoms): 906 s on 16 vCPUs (AMD EPYC).", "a search for a fragment's poses among spectators with the learned potential PET-MAD (167 atoms): 2,019 s on 16 vCPUs (AMD EPYC).", "r²SCAN+rVV10 single point on a slab in our DFT code, with a search for lower electronic states, 4 runs (150 to 167 atoms): 589 to 1,708 s each on 16 vCPUs (Intel Xeon).", "optB88-vdW single point on a slab in our DFT code, with a search for lower electronic states, 4 runs (150 to 167 atoms): 156 to 569 s each on 16 vCPUs (AMD EPYC, Intel Xeon).", "RPBE single point on a slab in our DFT code, with a search for lower electronic states, 4 runs (150 to 167 atoms): 114 to 468 s each on 16 vCPUs (AMD EPYC, Intel Xeon).", "a run of our DFT code that needed more memory, 3 runs (150 to 167 atoms): 394 to 467 s each on 16 vCPUs (AMD EPYC).", "rev-vdW-DF2 single point on a slab in our DFT code, with a search for lower electronic states, 3 runs (150 to 167 atoms): 569 to 1,123 s each on 32 vCPUs (AMD EPYC, Intel Xeon).", "rev-vdW-DF2 force constants of an adsorbate by finite differences in our DFT code, 3 runs (167 atoms): 1,312 to 2,119 s each on 16 vCPUs (AMD EPYC).", "rev-vdW-DF2 relaxation with a molecule's height held in our DFT code, with the learned potential PET-MAD choosing the steps, 2 runs (167 atoms): 1,126 to 1,416 s each on 16 vCPUs (AMD EPYC, Intel Xeon)."]}